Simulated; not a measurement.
{"formula": "Ge3Te2Se", "space_group": "P3m1", "property": "Seebeck coefficient against doping and temperature", "of": {"carriers": "electrons"}, "method": {"name": "Boltzmann equation at a constant relaxation time, on r²SCAN's bands with spin–orbit coupling and without rVV10", "program": "The DFT code and BoltzTraP2 26.3.1", "known_error": "In our tests on 18 doped crystals with gaps under 1 eV in r²SCAN, it missed 76 measured coefficients by 24 μV/K in the median, and nine in ten by under 100. Our checks add no k-points between the lines that a note describes, so a value can occasionally be off by several times what they show, above all where many bands cross near an edge, as in a supercell."}, "notes": ["The undoped values hang on the gap, and the coefficient above all on the assumption that electrons and holes have the same relaxation time. At 300 K they hold only for a perfect crystal, since a real one's defects can outnumber so few carriers.", "Each mass is that of one parabolic band with as many electrons and the same conductivity or Seebeck coefficient. Those are of the electrons alone, and count the undoped crystal's own among them.", "The values without an axis are for grains of all orientations side by side.", "While one sign of carrier conducts, the coefficient depends on how the relaxation time changes with energy, and not on its length. The second set of values has scattering in proportion to the density of states, which in doped crystals missed measurements by more, nearly always falling short, and sometimes had the wrong sign.", "Doping only moves the Fermi level in the static crystal's bands, which is crude at 10²¹ per cm³. Phonon drag and polarons are left out, and whether the crystal can be so doped or so heated isn't calculated.", "The remaining notes are on the crystal's structure and ground state.", "Without spin–orbit coupling, a narrow gap in r²SCAN+rVV10 of a compound of Sb, Te, Hg or Tl can be too wide as well as too narrow.", "With spin–orbit coupling a gap in r²SCAN+rVV10 is usually too narrow, so it needn't be nearer the real one than the gap without."], "caution": "Some of these results are doubtful; see the notes after them.", "structure": {"cell": {"a": 4.093, "c": 10.596}, "sites": [["Ge", "1a", 0, 0, 0], ["Ge", "1b", "1/3", "2/3", 0.309], ["Ge", "1c", "2/3", "1/3", 0.6558], ["Te", "1a", 0, 0, 0.4506], ["Te", "1b", "1/3", "2/3", 0.797], ["Se", "1c", "2/3", "1/3", 0.1179]], "relaxed_in": "r²SCAN+rVV10", "starting_structure": "a calculated one from the Open Quantum Materials Database"}, "values": {"net_doping_per_cm3": [1e+18, 1e+19, 1e+20, 1e+21], "seebeck_coefficient_microvolt_per_K": {"300 K": [-428, -236, -90, -65], "600 K": [-360, -352, -191, -121], "900 K": [-136, -313, -281, -163]}, "seebeck_coefficient_with_scattering_by_density_of_states_microvolt_per_K": {"300 K": [-375, null, null, 3], "600 K": [-318, -265, null, -6], "900 K": [-93, -212, -145, -30]}, "seebeck_coefficient_by_axis_microvolt_per_K": {"a": {"300 K": [-445, -253, -105, -69], "600 K": [-286, -380, -219, -126], "900 K": [-69, -292, -306, -167]}, "c": {"300 K": [null, null, -75, -55], "600 K": [-450, -323, -156, -109], "900 K": [-274, -346, -244, -153]}}, "conductivity_over_relaxation_time_1e18_per_ohm_m_s": {"300 K": [null, 1.5, 14, 110], "600 K": [0.21, 1.4, 13, 100], "900 K": [1.2, 1.8, 12, 98]}, "conductivity_over_relaxation_time_by_axis_1e18_per_ohm_m_s": {"a": {"300 K": [0.096, 0.97, 10, 120], "600 K": [0.17, 1.0, 11, 110], "900 K": [1.3, 1.6, 11, 100]}, "c": {"300 K": [null, null, 21, 92], "600 K": [0.29, 2.1, 17, 93], "900 K": [1.2, 2.1, 14, 91]}}, "undoped_seebeck_coefficient_microvolt_per_K": {"300 K": null, "600 K": -118, "900 K": -105}, "undoped_seebeck_coefficient_with_scattering_by_density_of_states_microvolt_per_K": {"300 K": null, "600 K": null, "900 K": null}, "undoped_seebeck_coefficient_by_axis_microvolt_per_K": {"a": {"300 K": 203, "600 K": 32, "900 K": -35}, "c": {"300 K": null, "600 K": -390, "900 K": -255}}, "undoped_conductivity_over_relaxation_time_1e18_per_ohm_m_s": {"300 K": null, "600 K": 0.15, "900 K": 1.2}, "undoped_conductivity_over_relaxation_time_by_axis_1e18_per_ohm_m_s": {"a": {"300 K": 0.00074, "600 K": 0.15, "900 K": 1.2}, "c": {"300 K": null, "600 K": 0.16, "900 K": 1.2}}, "undoped_carriers_of_each_sign_per_cm3": {"300 K": 3000000000000000.0, "600 K": 6.6e+17, "900 K": 6e+18}, "fermi_level_above_the_conduction_band_bottom_eV": {"300 K": [-0.07, 0.0, 0.11, 0.33], "600 K": [-0.18, -0.07, 0.08, 0.3], "900 K": [-0.21, -0.16, 0.02, 0.26]}, "conductivity_mass_in_electron_masses": {"300 K": [null, 0.18, 0.21, 0.26], "600 K": [0.2, 0.21, 0.22, 0.27], "900 K": [0.23, 0.24, 0.24, 0.29]}, "seebeck_mass_in_electron_masses": {"300 K": [0.6, 0.61, 0.69, 2.2], "600 K": [0.77, 0.79, 0.96, 2.3], "900 K": [1.2, 1.2, 1.4, 2.3]}, "highest_power_factor_over_relaxation_time_1e10_W_per_m_K2_s": {"300 K": null, "600 K": 150, "900 K": 260}, "doping_at_that_power_factor_per_cm3": {"300 K": null, "600 K": 1e+21, "900 K": 1e+21}, "seebeck_coefficient_at_that_power_factor_microvolt_per_K": {"300 K": null, "600 K": -121, "900 K": -163}, "with_a_coefficient_of_at_least_100_microvolt_per_K": {"highest_power_factor_over_relaxation_time_1e10_W_per_m_K2_s": {"300 K": null}, "doping_at_that_power_factor_per_cm3": {"300 K": null}, "seebeck_coefficient_at_that_power_factor_microvolt_per_K": {"300 K": null}}, "gap_of_these_bands_eV": 0.44}, "ground_state": {"method": "r²SCAN+rVV10", "program": "dft", "energy_above_hull_meV_per_atom": 45, "magnetic_order": "none"}, "notes_on_the_results": {"notes": ["The undoped crystal's own electrons and holes change the coefficient by 10 μV/K or more up to 10¹⁸ per cm³ at 600 K and up to 10¹⁹ at 900 K, and the second set's often at heavier doping and lower temperature too. Those values hang on the gap, and on giving electrons and holes the same relaxation time. r²SCAN usually makes a gap too narrow. HSE06 gives these bands a gap of 0.57 eV.", "The bands have a gap of 0.44 eV, against a gap of 0.58 eV without spin–orbit coupling.", "Within 0.3 eV of their bottom, the conduction bands have minima at L (3 valleys), at a point near k = (0.03, 0.03, 0.5) (6 valleys, with one spin, 0.23 eV higher) and at a point near k = (0.1, 0.1, 0.5) (6 valleys, with one spin, 0.27 eV higher). Here k is in the reciprocal axes of the conventional cell. Valleys with a barrier of under 15 meV between them count as one. Where the coupling parts the spins, a valley that is named for a point may lie beside it. Where two bands cross, the interpolation can make the crossing look like a valley.", "The sums count the calculated bands' states within 1.2 eV of the band edges, with BoltzTraP2's limit on the Fermi function's argument (fd._FD_XMAX) set to 60. For the second set, our script finds the mean squared velocity at each energy in bins of 0.005 meV, on up to eight randomly shifted k-meshes.", "BoltzTraP2 interpolated the bands from 1,913 k-points that symmetry leaves distinct, and misses further points near the edges by about 4 meV. The crystal's lattice planes lie up to 10.6 Å apart, so each k-point near a band edge was put on a line of 12 across the zone, at right angles to those planes. As a check, the sums were repeated with lines of half as many, and with a Fourier series that is smoother from one line to the next, each time with other random shifts. That changes the given tables of Seebeck coefficients and conductivities by 5% or less, with a coefficient's size taken as at least 86 μV/K and at most 500. Any that it changes by over 5%, or doesn't give, is null, as is an axis's coefficient wherever its conductivity is. So is any mass or power factor that rests on one, or itself changes by over 10%, or whose best doping isn't settled.", "The highest power factor is sought among the dopings of 10¹⁷ to 10²¹ per cm³ that give the coefficient the carriers' own sign, and leave the Fermi level within 0.5 eV of the gap. At 600 and 900 K it is still rising at one of those limits.", "The remaining notes are on the crystal's structure and ground state.", "Learned potentials relaxed some other structures of this formula and put them higher, and DFT didn't calculate them, so one may still be lower."]}, "run_times": {"this_property": ["r²SCAN single point, 2 runs (6 atoms): 6 s (72 k-points) and 14 s (243 k-points) on 4 vCPUs (AMD EPYC).", "r²SCAN single point with band energies, 4 runs (6 atoms, 144 k-points): from 12 s (bands at 15 k-points) to 25 s (bands at 124 k-points) on 4 vCPUs (AMD EPYC), summing to 71 s.", "r²SCAN+SOC single point with band energies, 4 runs (6 atoms, 144 k-points): from 20 s (bands at 31 k-points) to 68 s (bands at 260 k-points) on 16 vCPUs (AMD EPYC), summing to 2.7 min.", "r²SCAN+SOC single point with band energies, 6 runs (6 atoms, 144 k-points): from 2.1 min to 9.1 min (both of those: bands at 210 k-points) on 4 vCPUs (Intel Xeon), summing to 26 min.", "BoltzTraP2, band interpolation and Boltzmann transport, 3 runs (6 atoms, 14 bands): from 40 s to 85 s (both of those: 1,913 irreducible k-points) on 4 vCPUs (Intel Xeon), summing to 3.2 min.", "BoltzTraP2, band interpolation and search for valleys (6 atoms, 14 bands, 655 irreducible k-points): 22 s on 4 vCPUs (AMD EPYC).", "Together these used 2.8 vCPU-hours."]}}